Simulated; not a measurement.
{"formula": "AuRh(SO4)2", "space_group": "C2/m", "property": "phonon spectrum", "method": {"name": "harmonic phonons by finite displacements in r²SCAN", "program": "Our DFT code for the forces and phonopy 4.13 for the interpolation, with our own scripts for the force constants and sums", "known_error": "In our tests of r²SCAN, 11 of 136 crystals with a measured structure had an imaginary mode, and in 7 crystals whose lowest mode was at 20i to 73i cm⁻¹, VASP's lay within 9 cm⁻¹ of it."}, "notes": ["The force constants are from frozen waves at 6 distinct wavevectors, on a superlattice that is at least 9 Å across.", "The LO–TO splitting is from Born charges and ε∞ found by perturbation theory in our DFT code with r²SCAN.", "The zone's boundary is listed only where a wave doubles the cell.", "The dispersion's lines are in the reciprocal axes of the conventional cell, and run from Γ up to the wave that doubles the primitive cell. A point with * is interpolated, which is least sure for the lowest branches, and can make a real mode imaginary. At ζ = 0 the longitudinal modes have their shift for that direction. On a superlattice under 10 Å across, a low mode with * can be off by half or more, as one was in our test of HfVGe. A mode with * that lies below the lowest calculated one may be the interpolation's own error.", "A negative frequency is an imaginary one.", "Wavevectors q are in the reciprocal axes of the conventional cell.", "The values leave out spin–orbit coupling.", "The remaining notes are on the crystal's structure and ground state.", "In our tests on compounds of Rh, Ir, Pd, Pt or Au with oxygen or a halogen, the gap in r²SCAN was typically 30 to 50% narrower than HSE06's, which may itself be too wide.", "With spin–orbit coupling a gap in r²SCAN is usually too narrow, so it needn't be nearer the real one than the gap without."], "caution": "Some of these results are doubtful; see the notes after them.", "values": {"has_imaginary_modes": true, "most_imaginary_frequency_cm-1": -110, "most_imaginary_at": "Γ", "highest_frequency_cm-1": 1227, "optical_frequencies_at_gamma_cm-1": [-110, 57, 62, 75, 132, 134, 186, 194, 228, 249, 259, 280, 317, 340, 419, 436, 464, 490, 492, 545, 563, 565, 565, 685, 696, 970, 985, 1015, 1041, 1051, 1105, 1148, 1227], "frequencies_at_zone_boundary_cm-1": {"q = (1, 0, 0)": [-107, 34, 45, 71, 74, 116, 118, 135, 160, 189, 216, 221, 240, 255, 263, 304, 329, 398, 430, 456, 468, 506, 547, 563, 569, 577, 679, 717, 977, 993, 1011, 1047, 1075, 1164, 1165, 1186], "q = (0, 0, 1/2)": [-105, -27, 39, 46, 51, 55, 87, 98, 162, 192, 193, 217, 246, 262, 277, 315, 347, 423, 450, 450, 491, 491, 545, 562, 565, 566, 688, 703, 971, 996, 1015, 1040, 1051, 1104, 1217, 1222], "q = (1, 0, 1/2)": [-100, 48, 50, 60, 89, 98, 139, 139, 152, 158, 217, 227, 251, 254, 255, 303, 341, 386, 443, 446, 468, 506, 546, 564, 572, 574, 681, 715, 977, 993, 1012, 1047, 1081, 1158, 1173, 1180], "q = (1/2, 1/2, 1/2)": [-72, 41, 46, 62, 90, 119, 143, 149, 167, 198, 206, 237, 239, 250, 280, 290, 333, 372, 440, 444, 487, 516, 551, 558, 565, 576, 680, 697, 981, 994, 1008, 1055, 1078, 1133, 1186, 1193], "q = (1/2, 1/2, 0)": [-51, 28, 46, 53, 86, 122, 130, 153, 172, 190, 212, 226, 244, 254, 286, 295, 323, 377, 430, 452, 487, 516, 553, 557, 563, 578, 679, 698, 982, 986, 1009, 1055, 1078, 1161, 1161, 1197]}, "dispersion_cm-1": {"(ζ, 0, 0)": {"ζ = 0": [-110, 0, 0, 0, 57, 62, 75, 132, 134, 186, 194, 228, 250, 259, 280, 328, 340, 421, 436, 467, 490, 492, 545, 565, 565, 566, 685, 696, 970, 998, 1015, 1041, 1105, 1129, 1176, 1227], "ζ = 1/4*": [-110, -31, -28, 47, 52, 66, 68, 127, 150, 184, 203, 226, 246, 260, 282, 313, 355, 410, 437, 465, 485, 496, 540, 559, 569, 573, 691, 694, 971, 996, 1013, 1041, 1099, 1136, 1178, 1221], "ζ = 1/2*": [-108, -50, -29, 46, 59, 73, 94, 132, 171, 177, 214, 220, 244, 256, 289, 290, 374, 382, 435, 463, 478, 501, 536, 559, 572, 578, 686, 706, 974, 993, 1007, 1043, 1090, 1147, 1180, 1205], "ζ = 1": [-107, 34, 45, 71, 74, 116, 118, 135, 160, 189, 216, 221, 240, 255, 263, 304, 329, 398, 430, 456, 468, 506, 547, 563, 569, 577, 679, 717, 977, 993, 1011, 1047, 1075, 1164, 1165, 1186]}, "(0, ζ, 0)": {"ζ = 0": [-110, 0, 0, 0, 57, 62, 75, 132, 134, 186, 195, 228, 249, 259, 312, 317, 340, 419, 436, 464, 492, 496, 545, 563, 565, 566, 685, 695, 985, 1015, 1041, 1051, 1105, 1122, 1148, 1227], "ζ = 1/2*": [-83, 9, 46, 56, 87, 88, 144, 159, 192, 200, 203, 227, 254, 260, 265, 293, 340, 362, 428, 457, 488, 513, 549, 566, 568, 568, 682, 696, 980, 985, 1004, 1077, 1092, 1140, 1158, 1197], "ζ = 1": [-107, 34, 45, 71, 74, 116, 118, 135, 160, 189, 216, 221, 240, 255, 263, 304, 329, 398, 430, 456, 468, 506, 547, 563, 569, 577, 679, 717, 977, 993, 1011, 1047, 1075, 1164, 1165, 1186]}, "(0, 0, ζ)": {"ζ = 0": [-110, 0, 0, 0, 57, 62, 77, 134, 138, 186, 194, 228, 250, 259, 280, 319, 340, 423, 436, 464, 490, 492, 545, 563, 565, 565, 685, 705, 970, 995, 1015, 1041, 1052, 1105, 1212, 1227], "ζ = 1/4*": [-108, -6, 22, 48, 48, 59, 67, 124, 148, 189, 194, 226, 246, 260, 279, 317, 344, 423, 440, 460, 490, 491, 545, 562, 565, 566, 686, 704, 970, 996, 1015, 1041, 1051, 1105, 1214, 1225], "ζ = 1/2": [-105, -27, 39, 46, 51, 55, 87, 98, 162, 192, 193, 217, 246, 262, 277, 315, 347, 423, 450, 450, 491, 491, 545, 562, 565, 566, 688, 703, 971, 996, 1015, 1040, 1051, 1104, 1217, 1222]}}, "density_of_states": {"bin_width_cm-1": 100, "percent_of_modes": [13, 12, 16, 6, 9, 13, 4, 1, 0, 5, 8, 7, 1], "percent_imaginary": 3.4}, "mean_frequency_cm-1": null, "zero_point_energy_meV_per_atom": null, "vibrational_entropy_J_per_K_mol_atoms": null, "isochoric_heat_capacity_J_per_K_mol_atoms": null}, "structure": {"cell": {"a": 8.079, "b": 5.206, "c": 8.03, "beta": 98.53}, "sites": [["Au", "2a", 0, 0, 0], ["Rh", "2c", 0, 0, 0.5], ["S", "4i", 0.3324, 0, 0.3069], ["O", "4i", 0.2349, 0, 0.1384], ["O", "4i", 0.2383, 0, 0.4507], ["O", "8j", 0.0578, 0.268, 0.6831]], "relaxed_in": "r²SCAN", "starting_structure": "a calculated one from the Alexandria database"}, "ground_state": {"method": "r²SCAN", "program": "our DFT code", "energy_above_hull_meV_per_atom": 67, "magnetic_order": "none"}, "notes_on_the_results": {"notes": ["There are imaginary modes at 6 of the 6 wavevectors that were calculated. The lowest calculated mode is 110i cm⁻¹ at Γ. It has 100% of its kinetic energy on O. O moves furthest. So the crystal would distort at 0 K, unless zero-point motion prevents it. Heat can make such a structure stable, which harmonic phonons can't show.", "The optical frequencies at Γ are without the shift of the longitudinal modes, which takes none above the highest.", "The sums over the modes don't count as values, since they need every mode to be real. With every imaginary mode, which is 3.4% of all, taken as a real one of the same size, the sums over the zone give a mean frequency of 483 cm⁻¹, a zero-point energy of 89.7 meV per atom, and at 298 K an entropy of 19.9 and a heat capacity of 16.4 J/(K·mol of atoms). The lowest gap in the spectrum runs from 516 to 536 cm⁻¹."]}, "run_times": {"this_property": ["Our DFT code, r²SCAN single point, 27 runs (12 atoms, 144 k-points): 16 to 36 s each on 4 vCPUs (AMD EPYC), summing to 11 min.", "Our DFT code, r²SCAN single point, 74 runs (24 atoms, 72 k-points): 12 to 25 s each on 16 vCPUs, summing to 21 min.", "Our DFT code, r²SCAN DFPT permittivity and Born charges with their ground state (12 atoms, 147 k-points, further k-points of its own for the field's response): 44 s on 16 vCPUs (AMD EPYC).", "phonopy, phonon spectrum and thermal properties from given force constants (12 atoms): 4 s on 4 vCPUs (AMD EPYC).", "phonopy, phonon density of states from given force constants (12 atoms): 3 s on 4 vCPUs (AMD EPYC).", "phonopy, phonon dispersion from given force constants (12 atoms): 2 s on 4 vCPUs (AMD EPYC).", "Together these used 6.5 vCPU-hours."]}}